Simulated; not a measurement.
{"material": "amorphous SiO₂/largely crystalline HfO₂ with an oxide layer of 50% Mo and 50% Ti", "family": "dipole layers between amorphous silica and largely crystalline hafnia", "design": {"dopant": "Mo", "codopant": "Ti", "share": 50}, "added_cations_1e14_per_cm2": {"Mo": 3.63, "Ti": 3.63}, "method": "Learned potentials made this structure. NEP89 quenched the two films, and PET-MAD relaxed them, and then, with every mass set to 25 u, melted the middle of the stack at 5000 K, held it at 3200 K for 4.5 ps, cooled it to 1400 K in 9 ps and then to 100 K, and relaxed it. r²SCAN at 500 eV (PAW, Γ point, dipole correction) then relaxed it for up to 12 steps, towards 0.12 eV/Å. Atoms tagged 0 stayed where the potentials put them, and those tagged 2 moved as one body. The undoped stacks' and crystalline oxides' values were calculated beforehand in the DFT code, with the same PAW files. A threshold shift is the vacuum step of a blank, which is the same stack with a layer of HfO₂, less this stack's.", "check_against_measurements": "This method missed its check: for six elements, differences between mean shifts were 0.32 V off, where 0.25 was allowed and predicting no change gives 0.44. That supports a large change's direction, and not its size. The other quantities are unchecked. No measured shift was compared for Mo. Measured with Ti alone, in other stacks: about +0.25 V for 1 nm of its oxide (Maeng et al., Applied Physics Letters 96, 082905, 2010).", "limits": "There is no silicon channel, gate metal or fixed charge, and the layer was put at the interface by hand. The potentials have no explicit long-range electrostatics. PET-MAD's energies favour large dipoles more than r²SCAN's do, so it probably exaggerates differences between layers. The slab's free faces can set its gap. The melt's height is fixed by an assumed volume for each oxide, which the added thickness mostly repeats.", "note": "This is one small glass. Its step scatters from glass to glass by 0.6 to 1.2 V, depending on the layer, so only the mean of many is a prediction. A state's shares are as the DFT code divides it among the atoms, and another division would give other shares.", "zero_of_the_shifts": "The blank only adds HfO₂ to HfO₂, which should shift nothing, yet its vacuum step lies 0.26 ± 0.05 V from that of the stack with no layer, for an unknown cause. So the zero of these shifts is unsure by about that much, and those from the blank were mostly more negative than the measured ones.", "threshold_shift_of_all_cells_V": {"mean": -0.268, "standard_error": 0.067, "cells": 127, "mean_from_the_stack_with_no_layer": -0.002}, "r2SCAN": {"vacuum_step_hafnia_less_silica_eV": -0.782, "slab_gap_eV": 2.454, "highest_filled_state_shares": {"O": 0.93, "Si": 0.07, "Hf": 0.0, "Ti": 0.0, "Mo": 0.0}, "lowest_empty_state_shares": {"O": 0.27, "Si": 0.01, "Hf": 0.01, "Ti": 0.5, "Mo": 0.22}, "threshold_shift_V": -0.607, "largest_force_left_eV_per_angstrom": 0.091, "dopants": {"Mo": {"effective_coordination_number": 3.92, "oxygen_bond_angstrom": 1.769, "share_of_its_oxygens_on_Si": 0.0, "share_of_its_oxygens_on_Hf": 0.47}, "Ti": {"effective_coordination_number": 4.21, "oxygen_bond_angstrom": 1.865, "share_of_its_oxygens_on_Si": 0.13, "share_of_its_oxygens_on_Hf": 0.53}}, "Si_O_Si_bridges": 46, "oxygens_on_one_Si": 3, "O_O_bonds": 0}, "structure_from_the_learned_potentials": {"cell_angstrom": [10.5, 10.5, 30.0], "elements": "O O O Si O O Si Si O O O O O O Si O O Si Si O O O Si O O Si Si Si Si O O O Si Si O O O O O O O O O Si O Si O O O O O O Si Si Si O Si O Si O Si O O Si O Si Si O O O O O O O Hf O O O Hf O O O Hf O O O O Hf Hf Hf O Hf Hf Hf O Hf Hf O Hf O Hf Hf O O O Hf Hf O O O O O Hf O O O Hf O O O Hf Hf O Hf O Hf Hf O O O O O O O O O Hf O O O O O O O O O O O Ti Mo O O Mo Mo O O Mo O O O Ti O O O O O O O O Ti O Ti", "tags": "0010101110110011100001100000111101010111100011001100110001111111000011002121222112111212221121211121112122122111121222122221211111122211222212121111111111111111111111111111", "positions_angstrom": [[1.993, 1.491, 8.92], [4.124, 2.274, 7.524], [2.177, 8.99, 12.582], [9.264, 4.665, 5.999], [8.855, 9.146, 10.246], [5.684, 2.677, 5.492], [5.637, 8.913, 8.693], [3.866, 3.535, 11.162], [7.869, 1.018, 10.215], [8.797, 4.752, 7.554], [7.388, 8.237, 12.222], [1.056, 5.7, 9.76], [2.145, 7.383, 7.984], [10.11, 0.345, 8.676], [6.415, 5.144, 10.739], [10.087, 8.386, 12.445], [3.529, 3.689, 9.62], [0.971, 0.713, 7.913], [4.201, 2.12, 5.918], [4.209, 0.537, 5.556], [8.827, 8.846, 6.009], [3.888, 1.954, 11.509], [8.668, 10.439, 9.293], [0.707, 1.694, 6.63], [6.186, 9.282, 5.988], [2.077, 8.446, 6.751], [9.853, 7.606, 6.319], [4.667, 9.713, 6.376], [4.711, 1.476, 12.846], [4.691, 8.365, 12.262], [7.856, 5.044, 11.497], [6.63, 4.607, 9.222], [0.854, 7.152, 8.948], [8.966, 3.872, 11.292], [7.365, 2.613, 7.623], [5.288, 4.222, 11.468], [4.688, 10.034, 7.965], [5.914, 9.26, 10.235], [1.395, 6.532, 12.218], [0.975, 8.21, 10.214], [4.486, 2.774, 13.799], [10.065, 7.369, 7.945], [2.804, 2.816, 5.345], [7.881, 3.848, 8.54], [4.06, 0.128, 13.472], [7.769, 1.24, 11.845], [1.689, 9.894, 7.356], [1.978, 3.761, 7.622], [10.466, 4.312, 11.695], [5.882, 6.641, 10.79], [3.549, 8.567, 6.076], [7.71, 10.076, 8.012], [3.658, 9.053, 13.276], [1.258, 5.204, 11.321], [2.926, 2.761, 8.49], [8.186, 3.61, 5.326], [1.425, 3.113, 6.236], [5.876, 7.54, 8.099], [8.746, 9.05, 11.876], [8.61, 0.032, 12.501], [5.998, 8.109, 11.406], [8.516, 2.619, 12.206], [6.258, 1.231, 12.42], [1.061, 8.076, 11.85], [9.304, 6.249, 5.582], [7.235, 2.443, 6.0], [7.643, 9.903, 6.402], [7.726, 0.898, 5.71], [8.918, 3.44, 9.729], [2.605, 4.325, 11.902], [0.268, 4.088, 5.666], [0.856, 7.983, 5.767], [8.25, 4.858, 24.621], [9.896, 10.048, 19.469], [1.706, 3.105, 24.245], [9.269, 1.459, 20.985], [8.248, 1.359, 24.617], [0.234, 10.107, 22.86], [9.621, 8.356, 23.147], [4.059, 1.418, 20.943], [6.786, 6.58, 18.874], [0.232, 3.108, 22.858], [5.422, 8.248, 19.207], [3.342, 1.184, 17.693], [9.364, 4.97, 21.019], [2.957, 10.113, 22.662], [4.078, 8.296, 20.971], [1.706, 10.106, 24.248], [1.707, 6.605, 24.241], [6.957, 6.606, 24.249], [5.843, 4.996, 16.935], [2.669, 3.112, 20.516], [4.373, 8.358, 23.144], [2.861, 10.056, 20.471], [3.001, 8.358, 24.614], [8.078, 10.01, 20.481], [7.926, 6.575, 20.649], [10.127, 8.386, 17.448], [6.953, 3.106, 24.246], [3.846, 8.185, 14.619], [7.864, 3.05, 20.518], [0.148, 4.924, 19.357], [0.558, 1.357, 24.674], [5.323, 7.923, 17.07], [3.001, 4.856, 24.612], [9.62, 1.356, 23.146], [8.21, 7.729, 17.655], [5.809, 8.36, 24.674], [5.482, 3.105, 22.856], [4.52, 10.057, 19.212], [6.81, 1.125, 20.363], [7.327, 9.25, 18.578], [5.188, 1.545, 19.117], [2.959, 6.608, 22.658], [4.177, 6.556, 19.092], [5.485, 6.608, 22.859], [4.368, 1.356, 23.146], [0.56, 4.859, 24.671], [9.358, 8.246, 21.044], [8.208, 10.107, 22.663], [6.956, 10.106, 24.246], [9.618, 4.857, 23.146], [8.251, 8.356, 24.619], [5.401, 4.866, 19.272], [0.56, 8.354, 24.672], [2.751, 6.608, 20.56], [10.417, 1.595, 19.214], [1.241, 3.221, 19.038], [6.789, 8.348, 20.82], [1.592, 1.171, 20.382], [7.853, 6.577, 16.112], [8.207, 6.606, 22.663], [0.235, 6.606, 22.852], [5.808, 4.856, 24.671], [6.783, 4.853, 20.789], [0.59, 1.337, 17.209], [4.372, 4.856, 23.142], [5.807, 1.356, 24.672], [2.954, 3.102, 22.659], [2.999, 1.358, 24.622], [4.115, 4.857, 20.997], [8.204, 3.11, 22.662], [1.538, 8.456, 20.902], [5.487, 10.108, 22.853], [4.04, 3.278, 19.026], [3.784, 5.219, 15.212], [7.494, 3.074, 15.811], [6.262, 5.278, 14.24], [0.208, 8.324, 19.618], [7.093, 4.946, 15.66], [0.383, 7.105, 15.264], [1.835, 9.312, 18.556], [2.146, 1.065, 16.477], [0.08, 5.405, 15.404], [9.261, 3.327, 19.129], [2.434, 2.382, 15.324], [7.51, 1.38, 16.582], [6.53, 3.149, 18.942], [2.626, 7.163, 16.826], [1.594, 4.881, 20.828], [1.408, 8.481, 16.988], [7.876, 0.198, 15.422], [9.263, 6.729, 19.077], [1.96, 9.883, 15.803], [1.242, 6.709, 19.136], [8.651, 1.213, 17.892], [9.027, 4.875, 14.732], [1.294, 4.507, 14.413], [5.884, 1.036, 17.209], [4.199, 7.051, 16.003], [0.1, 4.986, 17.122], [3.099, 3.922, 14.346]]}, "structure_after_r2SCAN": {"cell_angstrom": [10.5, 10.5, 30.0], "elements": "O O O Si O O Si Si O O O O O O Si O O Si Si O O O Si O O Si Si Si Si O O O Si Si O O O O O O O O O Si O Si O O O O O O Si Si Si O Si O Si O Si O O Si O Si Si O O O O O O O Hf O O O Hf O O O Hf O O O O Hf Hf Hf O Hf Hf Hf O Hf Hf O Hf O Hf Hf O O O Hf Hf O O O O O Hf O O O Hf O O O Hf Hf O Hf O Hf Hf O O O O O O O O O Hf O O O O O O O O O O O Ti Mo O O Mo Mo O O Mo O O O Ti O O O O O O O O Ti O Ti", "tags": "0010101110110011100001100000111101010111100011001100110001111111000011002121222112111212221121211121112122122111121222122221211111122211222212121111111111111111111111111111", "positions_angstrom": [[1.993, 1.491, 8.92], [4.124, 2.274, 7.524], [2.185, 9.08, 12.42], [9.264, 4.665, 5.999], [8.822, 9.186, 10.256], [5.684, 2.677, 5.492], [5.646, 8.938, 8.727], [3.799, 3.571, 11.171], [7.826, 1.039, 10.211], [8.797, 4.752, 7.554], [7.39, 8.189, 12.2], [1.035, 5.713, 9.762], [2.145, 7.383, 7.984], [10.11, 0.345, 8.676], [6.365, 5.151, 10.726], [10.082, 8.487, 12.435], [3.482, 3.714, 9.623], [0.971, 0.713, 7.913], [4.201, 2.12, 5.918], [4.209, 0.537, 5.556], [8.827, 8.846, 6.009], [3.803, 1.986, 11.492], [8.654, 10.47, 9.294], [0.707, 1.694, 6.63], [6.186, 9.282, 5.988], [2.077, 8.446, 6.751], [9.853, 7.606, 6.319], [4.667, 9.713, 6.376], [4.61, 1.544, 12.849], [4.725, 8.335, 12.399], [7.795, 5.051, 11.498], [6.618, 4.601, 9.217], [0.854, 7.152, 8.948], [8.919, 3.894, 11.301], [7.365, 2.613, 7.623], [5.23, 4.24, 11.45], [4.688, 10.034, 7.965], [5.831, 9.267, 10.288], [1.35, 6.596, 12.204], [0.934, 8.237, 10.176], [4.263, 2.819, 13.801], [10.065, 7.369, 7.945], [2.804, 2.816, 5.345], [7.881, 3.848, 8.54], [4.023, 0.162, 13.445], [7.684, 1.278, 11.844], [1.689, 9.894, 7.356], [1.978, 3.761, 7.622], [10.399, 4.383, 11.707], [5.821, 6.648, 10.78], [3.549, 8.567, 6.076], [7.71, 10.076, 8.012], [3.595, 9.105, 13.247], [1.203, 5.251, 11.333], [2.926, 2.761, 8.49], [8.186, 3.61, 5.326], [1.425, 3.113, 6.236], [5.979, 7.589, 8.122], [8.701, 9.078, 11.881], [8.467, 0.042, 12.522], [5.966, 8.095, 11.442], [8.496, 2.625, 12.2], [6.171, 1.363, 12.411], [1.031, 8.138, 11.806], [9.304, 6.249, 5.582], [7.235, 2.443, 6.0], [7.643, 9.903, 6.402], [7.726, 0.898, 5.71], [8.906, 3.453, 9.737], [2.527, 4.357, 11.911], [0.268, 4.088, 5.666], [0.856, 7.983, 5.767], [7.694, 4.846, 24.594], [9.389, 10.032, 19.45], [1.15, 3.093, 24.218], [8.739, 1.45, 20.938], [7.692, 1.347, 24.59], [-0.322, 10.094, 22.832], [9.065, 8.344, 23.119], [3.521, 1.405, 20.907], [6.272, 6.563, 18.852], [-0.324, 3.096, 22.831], [4.907, 8.237, 19.217], [2.763, 1.172, 17.75], [8.826, 4.953, 20.984], [2.401, 10.101, 22.635], [3.541, 8.282, 20.94], [1.15, 10.094, 24.22], [1.151, 6.593, 24.214], [6.401, 6.594, 24.222], [5.46, 4.907, 16.898], [2.146, 3.102, 20.49], [3.816, 8.346, 23.116], [2.326, 10.05, 20.443], [2.445, 8.346, 24.586], [7.557, 9.998, 20.451], [7.406, 6.552, 20.62], [9.589, 8.375, 17.397], [6.397, 3.093, 24.218], [3.53, 8.28, 14.618], [7.345, 3.04, 20.487], [-0.366, 4.92, 19.331], [0.002, 1.345, 24.646], [4.947, 7.899, 17.051], [2.445, 4.843, 24.584], [9.064, 1.344, 23.119], [7.658, 7.707, 17.618], [5.253, 8.348, 24.646], [4.926, 3.093, 22.828], [4.001, 10.034, 19.186], [6.28, 1.104, 20.342], [6.824, 9.235, 18.586], [4.664, 1.527, 19.096], [2.403, 6.596, 22.63], [3.664, 6.544, 19.054], [4.929, 6.596, 22.832], [3.812, 1.343, 23.118], [0.004, 4.847, 24.644], [8.823, 8.222, 21.008], [7.652, 10.094, 22.635], [6.4, 10.094, 24.218], [9.062, 4.845, 23.119], [7.695, 8.344, 24.592], [4.887, 4.845, 19.244], [0.004, 8.342, 24.645], [2.227, 6.596, 20.526], [9.897, 1.589, 19.168], [0.716, 3.208, 19.033], [6.255, 8.325, 20.812], [1.059, 1.154, 20.353], [7.445, 6.504, 16.079], [7.651, 6.594, 22.636], [-0.321, 6.594, 22.824], [5.252, 4.844, 24.643], [6.248, 4.838, 20.763], [0.07, 1.474, 17.12], [3.816, 4.844, 23.114], [5.25, 1.344, 24.645], [2.398, 3.09, 22.631], [2.443, 1.346, 24.594], [3.575, 4.849, 20.962], [7.648, 3.098, 22.634], [1.006, 8.449, 20.869], [4.931, 10.095, 22.826], [3.52, 3.271, 19.0], [3.426, 5.259, 15.224], [7.101, 2.988, 15.78], [5.887, 5.199, 14.199], [-0.329, 8.309, 19.594], [6.703, 4.875, 15.629], [-0.061, 7.051, 15.226], [1.295, 9.323, 18.526], [1.644, 1.108, 16.459], [-0.273, 5.343, 15.38], [8.738, 3.324, 19.085], [2.141, 2.369, 15.3], [7.007, 1.317, 16.574], [6.008, 3.123, 18.928], [2.183, 7.264, 16.771], [1.061, 4.881, 20.796], [0.875, 8.51, 16.962], [7.364, 0.111, 15.433], [8.742, 6.715, 19.031], [1.438, 9.927, 15.79], [0.73, 6.712, 19.096], [8.124, 1.157, 17.909], [8.675, 4.779, 14.743], [1.006, 4.509, 14.379], [5.362, 1.022, 17.183], [3.765, 7.112, 15.992], [-0.252, 4.958, 17.1], [2.814, 3.931, 14.348]]}, "run_times": ["melt and quench of 2 cells with the learned potential PET-MAD, 64 runs (172 atoms): 2,129 to 6,232 s each on 4 vCPUs (AMD EPYC, Intel Xeon).", "r²SCAN relaxation, 128 runs (172 atoms): 163 to 1,168 s each on 16 vCPUs (AMD EPYC, Intel Xeon).", "HSE06 single point, 4 runs (172 atoms): 788 to 1,011 s each on 16 vCPUs (AMD EPYC)."]}